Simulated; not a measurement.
{"series": "Added Cl atoms in amorphous In–Ga–Zn oxides with In:Zn = 3:1", "what_changes": "Ga's share of the cations, and the rate of cooling where the members' names differ in it", "about": "These values are gathered from the members' own records, and the series may have further members that aren't given here. A pair of members is compared in the methods that have both. The methods disagree on it if two put it in opposite orders, each by more than any stated margin, and it's otherwise too close to tell if one is within that margin. Signs are counted likewise. A percentage is null where the mean size is within the margin. Agreement between methods doesn't show that they're right.", "quantities": [{"quantity": "the mean over sites of the barrier of the lowest hop found at charge −1 (Cl moves to another place), in eV", "methods_and_checks": ["Plane-wave PAW DFT in our DFT code, in periodic amorphous cells of about 72 metal atoms that a learned potential quenched and r²SCAN relaxed. r²SCAN found the structures, and the hybrids are single points there. DD-PBE0 has 1/ε∞ of exact exchange, and HISS is a double range-separated hybrid. Each site is an O that was chosen at random, apart from its cell's others. \"HSE06, relaxed\" is no single point, but has each structure converged again in HSE06. At each charge DFT relaxed starting structures about the site. Where a first round of those gave a form of the wanted sort, with an even number of electrons, a learned potential proposed more. The lowest form of that sort was taken, which needn't be the lowest in the cell. Where hops were searched, it then settled, step by step, into any lower minimum that it reaches with its charge kept, either over less than 0.2 eV or, if that minimum is no hop away, by a way no higher than its lowest hop. The film wasn't annealed about it. Only the ion Cl⁻ was searched, between the film's atoms or in the place of an O that it pushes out. The first starts lay within about 3.5 Å of the chosen O, and were followed wherever they relaxed to. A hop moves the defect by over 1.5 Å, or changes which anions are bonded to each other. It keeps its charge all the way, and in r²SCAN has a barrier back of at least 0.15 eV. Ways on which the charge leaves for a band weren't aimed at, and don't count. A move of under 2.5 Å counts only if the ion both loses a metal and gains one. Changing places with an O was hardly searched. A hop may only cross the void that it's in, and leaving that can take several times as much, so the lowest doesn't show how mobile it is. A hop's barrier is r²SCAN's highest saddle over the start, with no zero-point energy or correction for images. Where it has several, those within 0.1 eV of that one were tested too, and some lower ones, as where its prefactor is large. Its rate adds the waiting time over any of them that lengthens the wait by a quarter or more in some method. An untested one may still be the slowest. A rate is along that one way, and counts no time in any minimum but the start. A hop's end may fall further. A single hop may be undone, so these aren't the activation energies of diffusion. A hop is a site's lowest of its sort in r²SCAN, even where the defect would sooner ionise. A site has no value where none of that sort was converged, and may have none where its search suggests a lower one, so those that have one needn't be typical. Nor has it one in a method in which the hop is shallow, with a filled level at its start or a counted saddle over the conduction edge or within 0.3 eV of it. Of a site's hops that end with the same sort of bonds among anions, only the lowest counts, and none does where a lower way was left unjoined. Two sites that lead to one form and hop count once. The methods share their sites, so they can agree on a difference that is only the sites' scatter. At 14 sites of seven such defects in two compositions, r²SCAN's search was repeated with about twice the starts and paths. Two, of F and Cl in an O's place, found lower starts and hadn't ended. Of the others' 14 lowest barriers, eight stayed within 0.05 eV, and six fell, by 3 to 23%, so a lower hop is often missed. Converged again in cells four times as large, in r²SCAN at the lower cutoff, 13 barriers moved by 0.06 eV (root mean square; 4% of their mean), and one of them by about 20%. Another, which moves 26 atoms, didn't converge there. At the same structures, 94 r²SCAN barriers, none of them O₂'s, differed in VASP by 0.05 eV (root mean square; 4% of their mean), and the oxide ion's by 9%. Against the RPA at the same structures, 131 barriers of F, Cl, N₂ and the oxide ion differed by 8% in r²SCAN, 4% in HSE06, 5% in DD-PBE0 and 14% in HISS (root mean squares, over their mean of 1.3 eV). These defects' prefactors weren't tested, and nor was the harmonic approximation. We know of no measured barrier or rate that is surely this defect's, so these values are unchecked."], "members": [{"member": "In:Ga:Zn = 3:1:1, cooled at 10 K/ps", "note": "Over 8 of 8 sites, with a standard error of about 0.18.", "r²SCAN": 1.08, "HSE06": 1.04, "DD-PBE0": 1.04, "HISS": 1.04, "HSE06, relaxed": 1.04}, {"member": "In:Ga:Zn = 3:2:1, cooled at 10 K/ps", "note": "Over 8 of 8 sites, with a standard error of about 0.21.", "r²SCAN": 1.28, "HSE06": 1.32, "DD-PBE0": 1.32, "HISS": 1.41, "HSE06, relaxed": 1.32}], "agreement": {"margin": 0.3, "all methods": {"on_each_member's_sign": {"agree": 2, "disagree": 0}, "on_each_pair's_order": {"agree": 0, "disagree": 0, "too_close_to_tell": 1}}, "HSE06 against r²SCAN": {"on_each_member's_sign": {"agree": 2, "disagree": 0}, "on_each_pair's_order": {"agree": 0, "disagree": 0, "too_close_to_tell": 1}, "mean_difference": 0.0, "mean_absolute_difference_as_percent_of_the_mean_size": 3.4, "mean_absolute_difference_in_changes_between_members_as_percent_of_their_mean_size": null}, "DD-PBE0 against r²SCAN": {"on_each_member's_sign": {"agree": 2, "disagree": 0}, "on_each_pair's_order": {"agree": 0, "disagree": 0, "too_close_to_tell": 1}, "mean_difference": 0.0, "mean_absolute_difference_as_percent_of_the_mean_size": 3.4, "mean_absolute_difference_in_changes_between_members_as_percent_of_their_mean_size": null}, "HISS against r²SCAN": {"on_each_member's_sign": {"agree": 2, "disagree": 0}, "on_each_pair's_order": {"agree": 0, "disagree": 0, "too_close_to_tell": 1}, "mean_difference": 0.045, "mean_absolute_difference_as_percent_of_the_mean_size": 7.2, "mean_absolute_difference_in_changes_between_members_as_percent_of_their_mean_size": null}, "HSE06, relaxed against r²SCAN": {"on_each_member's_sign": {"agree": 2, "disagree": 0}, "on_each_pair's_order": {"agree": 0, "disagree": 0, "too_close_to_tell": 1}, "mean_difference": 0.0, "mean_absolute_difference_as_percent_of_the_mean_size": 3.4, "mean_absolute_difference_in_changes_between_members_as_percent_of_their_mean_size": null}}}, {"quantity": "the mean over sites of log10 of the rate per second of the lowest hop found at charge −1 (Cl moves to another place), at 400 °C", "methods_and_checks": ["Plane-wave PAW DFT in our DFT code, in periodic amorphous cells of about 72 metal atoms that a learned potential quenched and r²SCAN relaxed. r²SCAN found the structures, and the hybrids are single points there. DD-PBE0 has 1/ε∞ of exact exchange, and HISS is a double range-separated hybrid. Each site is an O that was chosen at random, apart from its cell's others. \"HSE06, relaxed\" is no single point, but has each structure converged again in HSE06. At each charge DFT relaxed starting structures about the site. Where a first round of those gave a form of the wanted sort, with an even number of electrons, a learned potential proposed more. The lowest form of that sort was taken, which needn't be the lowest in the cell. Where hops were searched, it then settled, step by step, into any lower minimum that it reaches with its charge kept, either over less than 0.2 eV or, if that minimum is no hop away, by a way no higher than its lowest hop. The film wasn't annealed about it. Only the ion Cl⁻ was searched, between the film's atoms or in the place of an O that it pushes out. The first starts lay within about 3.5 Å of the chosen O, and were followed wherever they relaxed to. A hop moves the defect by over 1.5 Å, or changes which anions are bonded to each other. It keeps its charge all the way, and in r²SCAN has a barrier back of at least 0.15 eV. Ways on which the charge leaves for a band weren't aimed at, and don't count. A move of under 2.5 Å counts only if the ion both loses a metal and gains one. Changing places with an O was hardly searched. A hop may only cross the void that it's in, and leaving that can take several times as much, so the lowest doesn't show how mobile it is. A hop's barrier is r²SCAN's highest saddle over the start, with no zero-point energy or correction for images. Where it has several, those within 0.1 eV of that one were tested too, and some lower ones, as where its prefactor is large. Its rate adds the waiting time over any of them that lengthens the wait by a quarter or more in some method. An untested one may still be the slowest. A rate is along that one way, and counts no time in any minimum but the start. A hop's end may fall further. A single hop may be undone, so these aren't the activation energies of diffusion. A hop is a site's lowest of its sort in r²SCAN, even where the defect would sooner ionise. A site has no value where none of that sort was converged, and may have none where its search suggests a lower one, so those that have one needn't be typical. Nor has it one in a method in which the hop is shallow, with a filled level at its start or a counted saddle over the conduction edge or within 0.3 eV of it. Of a site's hops that end with the same sort of bonds among anions, only the lowest counts, and none does where a lower way was left unjoined. Rates are from harmonic transition-state theory with quantum modes and no thermal expansion, times Skodje and Truhlar's tunnelling factor for a parabolic barrier. A prefactor is one saddle's rate divided by exp(−barrier/kT), so it includes the zero-point energy, which the barrier leaves out. Every method's rate has r²SCAN's prefactor, in which any other mode within 15 cm⁻¹ of zero counts as 15. Two sites that lead to one form and hop count once. The methods share their sites, so they can agree on a difference that is only the sites' scatter. At 14 sites of seven such defects in two compositions, r²SCAN's search was repeated with about twice the starts and paths. Two, of F and Cl in an O's place, found lower starts and hadn't ended. Of the others' 14 lowest barriers, eight stayed within 0.05 eV, and six fell, by 3 to 23%, so a lower hop is often missed. Converged again in cells four times as large, in r²SCAN at the lower cutoff, 13 barriers moved by 0.06 eV (root mean square; 4% of their mean), and one of them by about 20%. Another, which moves 26 atoms, didn't converge there. At the same structures, 94 r²SCAN barriers, none of them O₂'s, differed in VASP by 0.05 eV (root mean square; 4% of their mean), and the oxide ion's by 9%. Against the RPA at the same structures, 131 barriers of F, Cl, N₂ and the oxide ion differed by 8% in r²SCAN, 4% in HSE06, 5% in DD-PBE0 and 14% in HISS (root mean squares, over their mean of 1.3 eV). These defects' prefactors weren't tested, and nor was the harmonic approximation. We know of no measured barrier or rate that is surely this defect's, so these values are unchecked."], "members": [{"member": "In:Ga:Zn = 3:1:1, cooled at 10 K/ps", "note": "Over 7 of 8 sites, with a standard error of about 1.66.", "r²SCAN": 5.1, "HSE06": 5.4, "DD-PBE0": 5.4, "HISS": 5.4, "HSE06, relaxed": 5.4}, {"member": "In:Ga:Zn = 3:2:1, cooled at 10 K/ps", "note": "Over 8 of 8 sites, with a standard error of about 1.46.", "r²SCAN": 3.1, "HSE06": 2.9, "DD-PBE0": 2.8, "HISS": 2.1, "HSE06, relaxed": 2.8}], "agreement": {"margin": 2.34, "all methods": {"on_each_member's_sign": {"agree": 1, "disagree": 0, "too_close_to_tell": 1}, "on_each_pair's_order": {"agree": 0, "disagree": 0, "too_close_to_tell": 1}}, "HSE06 against r²SCAN": {"on_each_member's_sign": {"agree": 2, "disagree": 0}, "on_each_pair's_order": {"agree": 0, "disagree": 0, "too_close_to_tell": 1}, "mean_difference": 0.05, "mean_absolute_difference_as_percent_of_the_mean_size": 6.1, "mean_absolute_difference_in_changes_between_members_as_percent_of_their_mean_size": null}, "DD-PBE0 against r²SCAN": {"on_each_member's_sign": {"agree": 2, "disagree": 0}, "on_each_pair's_order": {"agree": 0, "disagree": 0, "too_close_to_tell": 1}, "mean_difference": 0.0, "mean_absolute_difference_as_percent_of_the_mean_size": 7.3, "mean_absolute_difference_in_changes_between_members_as_percent_of_their_mean_size": null}, "HISS against r²SCAN": {"on_each_member's_sign": {"agree": 1, "disagree": 0, "too_close_to_tell": 1}, "on_each_pair's_order": {"agree": 0, "disagree": 0, "too_close_to_tell": 1}, "mean_difference": -0.35, "mean_absolute_difference_as_percent_of_the_mean_size": 15.9, "mean_absolute_difference_in_changes_between_members_as_percent_of_their_mean_size": null}, "HSE06, relaxed against r²SCAN": {"on_each_member's_sign": {"agree": 2, "disagree": 0}, "on_each_pair's_order": {"agree": 0, "disagree": 0, "too_close_to_tell": 1}, "mean_difference": 0.0, "mean_absolute_difference_as_percent_of_the_mean_size": 7.3, "mean_absolute_difference_in_changes_between_members_as_percent_of_their_mean_size": null}}}, {"quantity": "the mean over sites of the formation energy at charge −1, in eV", "methods_and_checks": ["Plane-wave PAW DFT in our DFT code, in periodic amorphous cells of about 72 metal atoms that a learned potential quenched and r²SCAN relaxed. r²SCAN found the structures, and the hybrids are single points there. DD-PBE0 has 1/ε∞ of exact exchange, and HISS is a double range-separated hybrid. Each site is an O that was chosen at random, apart from its cell's others. \"HSE06, relaxed\" is no single point, but has each structure converged again in HSE06. At each charge DFT relaxed starting structures about the site. Where a first round of those gave a form of the wanted sort, with an even number of electrons, a learned potential proposed more. The lowest form of that sort was taken, which needn't be the lowest in the cell. Where hops were searched, it then settled, step by step, into any lower minimum that it reaches with its charge kept, either over less than 0.2 eV or, if that minimum is no hop away, by a way no higher than its lowest hop. The film wasn't annealed about it. Only the ion Cl⁻ was searched, between the film's atoms or in the place of an O that it pushes out. The first starts lay within about 3.5 Å of the chosen O, and were followed wherever they relaxed to. A formation energy has the Fermi level at the same method's conduction edge, counts Cl from ½Cl₂ at rest, and has Kumagai and Oba's correction for a charge's images. A site that has no such form, as one that traps nothing, has no value. Two sites that lead to one form count once. The methods share their sites, so they can agree on a difference that is only the sites' scatter. At 30 sites of ten such defects in three compositions, r²SCAN's search was repeated with up to twice the starts and other random shakes. Of their 55 forms, 51 kept their energy within 0.05 eV. The other four differed by 0.3 to 0.5 eV (20 to 35% of r²SCAN's mean gap), two each way, so a search can miss a lower form. In cells four times as large, relaxed again in r²SCAN at the lower cutoff and with no new search, 55 formation energies moved by 0.13 eV, and 39 levels by 0.12 (root mean squares; both about 9% of that gap). Those of charged added O, of two holes and of two trapped electrons moved by up to 0.5. At the same structures, 16 r²SCAN levels differed in VASP by 0.04 eV, and 47 formation energies by 0.08 (root mean squares; 3 and 6% of that gap). No energy or level of this defect in an amorphous film was compared with a measurement, so those and their trends with composition are unchecked. In crystals, the enthalpies of making ZnCl₂, GaCl₃ and InCl₃ from their metals' oxides and Cl₂, with O₂ given off, were compared with measured ones, at 298 K and with r²SCAN's harmonic modes. HSE06's were 0.06 eV off for each Cl (a root mean square; 25% of these small enthalpies), within our bar of 0.2 eV, r²SCAN's 28%, DD-PBE0's 24% and HISS's 9%. HSE06's changes between metals were off by 12% of the measured changes, within our bar of 50%. None has dispersion, which would lower these open crystals, so errors may cancel there. HSE06's gap of amorphous InGaZnO₄ is 21% under measured ones, and DD-PBE0's and HISS's are 8 to 9% over."], "members": [{"member": "In:Ga:Zn = 3:1:1, cooled at 10 K/ps", "note": "Over 8 of 8 sites, with a standard error of about 0.10. Hops were searched at 8 sites, which lets a form settle lower.", "r²SCAN": -0.64, "HSE06": -0.5, "DD-PBE0": -0.88, "HISS": -1.1, "HSE06, relaxed": -0.54}, {"member": "In:Ga:Zn = 3:2:1, cooled at 10 K/ps", "note": "Over 8 of 8 sites, with a standard error of about 0.15. Hops were searched at 8 sites, which lets a form settle lower.", "r²SCAN": -0.67, "HSE06": -0.54, "DD-PBE0": -0.95, "HISS": -1.12, "HSE06, relaxed": -0.58}], "agreement": {"margin": 0.21, "all methods": {"on_each_member's_sign": {"agree": 2, "disagree": 0}, "on_each_pair's_order": {"agree": 0, "disagree": 0, "too_close_to_tell": 1}}, "HSE06 against r²SCAN": {"on_each_member's_sign": {"agree": 2, "disagree": 0}, "on_each_pair's_order": {"agree": 0, "disagree": 0, "too_close_to_tell": 1}, "mean_difference": 0.135, "mean_absolute_difference_as_percent_of_the_mean_size": 20.6, "mean_absolute_difference_in_changes_between_members_as_percent_of_their_mean_size": null}, "DD-PBE0 against r²SCAN": {"on_each_member's_sign": {"agree": 2, "disagree": 0}, "on_each_pair's_order": {"agree": 0, "disagree": 0, "too_close_to_tell": 1}, "mean_difference": -0.26, "mean_absolute_difference_as_percent_of_the_mean_size": 39.7, "mean_absolute_difference_in_changes_between_members_as_percent_of_their_mean_size": null}, "HISS against r²SCAN": {"on_each_member's_sign": {"agree": 2, "disagree": 0}, "on_each_pair's_order": {"agree": 0, "disagree": 0, "too_close_to_tell": 1}, "mean_difference": -0.455, "mean_absolute_difference_as_percent_of_the_mean_size": 69.5, "mean_absolute_difference_in_changes_between_members_as_percent_of_their_mean_size": null}, "HSE06, relaxed against r²SCAN": {"on_each_member's_sign": {"agree": 2, "disagree": 0}, "on_each_pair's_order": {"agree": 0, "disagree": 0, "too_close_to_tell": 1}, "mean_difference": 0.095, "mean_absolute_difference_as_percent_of_the_mean_size": 14.5, "mean_absolute_difference_in_changes_between_members_as_percent_of_their_mean_size": null}}}]}